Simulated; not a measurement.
{"formula": "BaAl4O7", "space_group": "Pnma", "property": "point defect", "of": {"defect": "Cl on O's site", "site": ["O", "8d", 0.1097, 0.6134, 0.6454]}, "method": {"name": "r²SCAN supercell at one k-point, searched from several starting structures in PBEsol, corrected for its size, and set against HSE06's band edges", "program": "VASP 6.6.1, with our DFT code for the band edges and the permittivity, and pydefect 0.10.1 for the correction", "known_error": "Twenty donors' levels were 0.15 eV from measured ones on average, but the seven deeper than 0.1 eV were 0.4 off and the worst 1.4; formation energies were 0.5 eV off for Schottky and Frenkel pairs, nearly all in halides, and a like calculation of neutral oxygen vacancies was 0.8 eV off."}, "notes": ["The remaining notes are on the crystal's structure and ground state.", "The gap in r²SCAN is typically 20 to 30% too narrow, by our tests."], "caution": "Some of these results are doubtful; see the notes after them.", "structure": {"cell": {"a": 10.264, "b": 12.891, "c": 4.898}, "sites": [["Ba", "4c", 0.1664, 0.25, 0.2266], ["Al", "8d", 0.0922, 0.6319, 0.2937], ["Al", "8d", 0.1569, 0.0016, 0.7997], ["O", "4c", 0.3384, 0.25, 0.7082], ["O", "8d", 0.0693, 0.1162, 0.8024], ["O", "8d", 0.1097, 0.6134, 0.6454], ["O", "8d", 0.1899, 0.5312, 0.1453]], "relaxed_in": "r²SCAN", "starting_structure": "a calculated one from the Materials Project"}, "values": {"host_band_gap_eV": 6.03, "stable_charges": [1, -1], "further_charges_may_be_stable": true, "transition_levels": [{"charges": "+1/-1", "above_valence_band_eV": 5.71, "below_conduction_band_eV": 0.33}], "formation_energy_with_fermi_level_at_valence_band_top_eV": {"+1": -2.92, "-1": 8.5}, "formation_energy_with_fermi_level_in_mid_gap_eV": 0.1, "growth_for_these_energies": {"favours_the_defect": "most", "chemical_potentials_from_elements_at_0_K_eV": {"Cl": -3.83, "O": -5.5}, "in_equilibrium_with": ["the phases into which the crystal would decompose, in its place", "solid Ba₂Al₆O₁₁ (structure by analogy)", "solid Ba₇Al₆₄O₁₀₃ from the Materials Project", "solid BaAl₄ from the Materials Project", "solid BaCl₂ from the Materials Project"]}}, "ground_state": {"method": "r²SCAN", "program": "our DFT code", "energy_above_hull_meV_per_atom": 40, "magnetic_order": "none"}, "notes_on_the_results": {"notes": ["Charges from +1 to −1 were calculated, in a supercell of 96 atoms whose images lie 9.8 Å apart. There, at one mean-value k-point, away from Γ, VASP relaxed 14 defect structures with PBEsol, and then, with r²SCAN, the best at each charge that the defect held. A relaxation stops, often at its first step in the second functional, once it is predicted to gain under 4 meV more in the first or 8 meV in the second, and that gain is counted. One that runs out of steps may have up to 50 meV left. The size correction (after Kumagai and Oba) uses a static permittivity of 8.6 to 16.8 by axis. Of three sites it is on the one that is lowest at a charge of +1, by 0.72 and 1.84 eV in PBEsol. Its other charges were started only there, and on another site its levels may differ. Of the four sites that O has, only three were calculated.", "Aligned by the mean electrostatic potential, HSE06's valence-band top lies 0.82 eV below r²SCAN's, and its conduction-band bottom 0.17 eV above r²SCAN's, whose gap is 5.05 eV with the supercell's settings. Unless it is said below, a deep level stays put while those edges move, so its depth changes by that edge's shift.", "The level (+1/−1) is where those two charges cross, but the charge 0 may be stable between them, since the search for a trapped electron found only one that has at most a quarter of its orbital on any one atom, and whose depth this method can't give. Such a carrier can still be a small polaron that one atom shares with its neighbours. By r²SCAN or r²SCAN+rVV10, with the self-interaction taken out, most that we examined had over two thirds of their orbital on seven atoms. The charge of −1 may not be stable at all, since the state at a charge of 0 may lie lower.", "At a charge of +1, it has 1 Al at 2.17 Å, where O had 2 Al at 1.74 Å (of which 1 Al is now 2.97 Å away), and lies 0.4 Å off the site, and one Al atom has moved 1.1 Å away from the defect's site. At a charge of −1, it has 3 Al at 2.61 to 3.15 Å, 7 O at 2.78 to 3.08 Å and 2 Ba at 2.97 to 3.09 Å, where O had 2 Al at 1.74 Å, 2 O at 2.79 to 2.82 Å and 1 Ba at 2.92 Å (of which 1 Al is now 3.18 Å away), and lies 2.1 Å off the site, and one O atom has moved 1.2 Å away from the defect's site.", "These energies put the crystal 40 meV per atom above its competing phases of other formulas, so it is taken as level with them, which narrows the chemical potentials' range or fixes them.", "At a charge of −1 at least one starting structure didn't settle, or rearranged the whole cell, and is left out.", "These further numbers aren't settled. A state at a charge of 0 isn't counted, since a carrier might trap itself more deeply. If it is counted, then by r²SCAN's own states, at +1, 0 and −1, (+1/0) lies 0.37 eV inside the conduction band. At a charge of 0 the search for a trapped electron found one that is bound by 0.41 eV, but only 25% of it lies on its leading atom. The distortion that traps the electron costs 2.38 eV, so that its light would peak at 3.25 eV.", "Cl₂ and O₂ are taken as no richer than at 1000 K and 1 bar, and all else is at 0 K. With the Fermi level less than 2.92 eV above the valence-band top its energy is below zero, so it would form until it had pushed the Fermi level back. The supercell's shape and volume were held, and the strain around this Cl reaches its images, so the formation energies may be too high or too low.", "At a charge of −1 it has moved so far that it is really an interstitial beside a vacancy. Only the nearest neighbours are listed, so longer bonds may be left out. HSE06 often makes so wide a gap too narrow, by a few tenths of an eV or, in the widest, by over 2 eV, so levels may lie further from one edge or both than is given, and one just inside the true gap may be missed. The edges' error also passes into the formation energies of charged states, and of those with a shallow or localised carrier.", "The remaining notes are on the crystal's structure and ground state.", "The crystal's relaxation began in space group Pmc2_1 with 48 atoms in the primitive cell, and ended within 0.03 Å of the higher symmetry of space group Pnma.", "Another structure of this formula, one built by analogy with a form of SrAl₄O₇, in space group C2/c, lies 24 meV per atom below the crystal."]}, "run_times": {"this_property": ["Our DFT code, r²SCAN single point (48 atoms, 16 k-points): 42 s on 4 vCPUs (Intel Xeon).", "Our DFT code, r²SCAN single point (48 atoms, 72 k-points): 41 s on 16 vCPUs (Intel Xeon).", "Our DFT code, HSE06 single point with band energies (48 atoms, 8 k-points, bands at 1 k-point): 91 s on 32 vCPUs (AMD EPYC).", "Our DFT code, r²SCAN single point with band energies (48 atoms, 32 k-points, bands at 4 k-points): 15 s on 16 vCPUs (AMD EPYC).", "Our DFT code, r²SCAN DFPT Γ-point phonons, permittivity and Born charges with their ground state (48 atoms, 16 k-points, further k-points of its own for the field's response): 4.8 min on 16 vCPUs (Intel Xeon).", "pydefect, finite-size charge corrections, 16 runs: 2 to 7 s each on 4 vCPUs, summing to 42 s.", "Its runs, timed or not, include those on the perfect crystal, and any on an element, but not those behind its hull of competing phases."]}}